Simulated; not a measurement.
{"formula": "Ni3Rh", "space_group": "C2/m", "property": "Bader charges", "method": {"name": "r²SCAN, with Bader's analysis of the density", "program": "our DFT code", "known_error": "In our tests on over 100 crystals, our DFT code's and VASP's mean charges of an element differed by 0.01 e in the median, and by about 0.3 e at most, in perchlorates, where our DFT code's match a calculation with all the electrons."}, "notes": ["A Bader charge is not an oxidation state: in a salt it's usually smaller, and in an alloy it also counts how the atoms share the space.", "Our own script averages the atoms' charges, and gives any maximum of the density on a bond between two like atoms of a non-metal or metalloid to those atoms.", "Electrons between the atoms, as in an electride, count as an atom's unless the density has a maximum there.", "The remaining notes are on the crystal's structure and ground state.", "r²SCAN can give a metal moments that are too large, or that the real one lacks, and can choose the wrong order."], "caution": "The crystal's structure or ground state is in some doubt; see the notes after the results.", "values": {"mean_charges_e": {"Ni": 0.09, "Rh": -0.28}, "mean_basin_volumes_Å3": {"Ni": 10.7, "Rh": 14.2}}, "structure": {"cell": {"a": 8.384, "b": 2.563, "c": 4.367, "beta": 100.49}, "sites": [["Ni", "2a", 0, 0, 0], ["Ni", "4i", 0.252, 0, 0.7569], ["Rh", "2d", 0, 0.5, 0.5]], "relaxed_in": "r²SCAN", "starting_structure": "a calculated one from the Alexandria database"}, "ground_state": {"method": "r²SCAN", "program": "our DFT code", "energy_above_hull_meV_per_atom": 17, "magnetic_order": "ferromagnetic"}, "notes_on_the_results": {"notes": ["The remaining notes are on the crystal's structure and ground state.", "Another structure of this formula, one built by analogy with a form of RhPt₃, in space group I4/mmm, lies 15 meV per atom below the crystal.", "The ground state leaves out spin–orbit coupling, which is strong on Rh, and can change or remove the moments, and with them the order and any gap."]}, "run_times": {"this_property": ["Our DFT code, r²SCAN single point with Bader charges (4 atoms, 5,184 k-points, spin-polarised): 53 s on 16 vCPUs (Intel Xeon)."]}}